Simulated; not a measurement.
{"formula": "AlCl3", "space_group": "C2/m", "property": "relaxed structure and ground state", "method": {"name": "MS2", "program": "VASP 6.6.1", "in_general": "The crystal is relaxed with density functional theory in VASP, a plane-wave PAW code, using MS2, a meta-GGA functional, with spin. DFT starts from a learned potential's guess (PET-MAD or PET-OMat) where that lies near the starting structure, and from the starting structure too where the guess goes far. A few collinear magnetic orders are tried wherever a moment survives, and the relaxation keeps the starting symmetry unless such an order lowers it. All this is at 0 K, for perfectly ordered crystals, without zero-point energy, spin–orbit coupling, a Hubbard U or long-range dispersion forces. VASP gives the energies, forces and stresses, and our own optimiser moves the atoms and the cell, with the stress corrected for the finite cutoff. In our tests, runs on one structure settled in states up to 0.17 eV per atom apart, and volumes were up to 8% too small."}, "structure": {"cell": {"a": 5.958, "b": 10.318, "c": 6.569, "beta": 106.9}, "sites": [["Al", "4g", 0, 0.1666, 0], ["Cl", "4i", 0.2059, 0, 0.2107], ["Cl", "8j", 0.252, 0.1806, 0.7898]], "relaxed_in": "MS2", "starting_structure": "a measured one from the Crystallography Open Database", "before_relaxation": {"space_group": "C2/m", "cell": {"a": 5.914, "b": 10.234, "c": 6.148, "beta": 108.25}, "sites": [["Al", "4g", 0, 0.1662, 0], ["Cl", "4i", 0.2147, 0, 0.2263], ["Cl", "8j", 0.2482, 0.1787, 0.7752]]}}, "values": {"volume_Å3_per_atom": 24.15, "density_g_per_cm3": 2.29, "formation_energy_eV_per_atom": -1.673, "band_gap_eV": 6.13, "least_direct_gap_eV": 6.17, "magnetic_order": "none"}, "measured": ["Measured at an unlisted temperature: a = 5.914 Å, b = 10.234 Å, c = 6.148 Å and β = 108.25° (Zhurnal Neorganicheskoi Khimii 37, 266, 1992; COD 1535669). The relaxed volume is 9.3% larger. In the measured cell, the relaxed fractional coordinates put every atom within 0.10 Å of its measured place."], "notes_on_the_results": {"notes": ["Relaxed AlCl₃: space group C2/m, 8 atoms in the primitive cell, 24.15 Å³ per atom, 2.29 g/cm³", "Neighbours: Al has 6 Cl at 2.32 Å [AlCl₆ octahedron, angles 84 to 95°]. Cl1 has 2 Al at 2.32 Å (96° apart). Cl2 has 2 Al at 2.32 Å (96° apart). The shortest Al–Al distance is 3.44 Å.", "The strongest bonds, judged by their lengths, form layers, and the shortest contact between those is Cl–Cl at 4.06 Å.", "Formation energy: −1.673 eV per atom, from fcc Al (space group Fm-3m) and Cl₂ molecules.", "Magnetism: no moments survive from a start with parallel spins.", "Band gap (MS2): 6.13 eV, indirect, from the zone-boundary point k = (0, 1, 0) to the zone-boundary point k = (0.5, 0.5, −0.5). The least direct gap is 6.17 eV, at the zone-boundary point k = (0, 1, 0). Here k is in the reciprocal axes of the conventional cell."]}, "run_times": {"this_calculation": ["VASP, MS2 single point (8 atoms, 3×3×3 k-mesh, spin-polarised, light settings): 93 s on 4 vCPUs (AMD EPYC).", "The learned potential PET-OMat, finite-difference Hessian to precondition DFT's relaxation, 2 runs (8 atoms): 11 to 18 s each on 4 vCPUs.", "VASP, MS2 relaxation (8 atoms, 3×3×3 k-mesh, 5 steps): 4.7 min on 4 vCPUs (AMD EPYC).", "VASP, MS2 relaxation (8 atoms, 5×5×5 k-mesh, 3 steps): 2.6 min on 16 vCPUs (AMD EPYC).", "VASP, MS2 single point with band energies (8 atoms, 48 k-points, bands at 113 k-points): 6.7 min on 4 vCPUs (AMD EPYC).", "Together these used 95 vCPU-minutes."]}}